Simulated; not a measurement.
{"series": "C2H2* → CHC* + H* on Rh(111)", "what_changes": "the layer that covers the face", "about": "These values are gathered from the members' own records, and the series may have further members that aren't given here. A pair of members is compared in the methods that have both. The methods disagree on it if two put it in opposite orders, each by more than any stated margin, and it's otherwise too close to tell if one is within that margin. Signs are counted likewise. A percentage is null where the mean size is within the margin. Agreement between methods doesn't show that they're right.", "quantities": [{"quantity": "the top above the free molecule, in eV", "methods_and_checks": ["Plane-wave PAW DFT. rev-vdW-DF2 made the structures and vibrations, from starts that learned potentials proposed, and r²SCAN+rVV10, optB88-vdW and RPBE are single points on those structures. optB88-vdW is close kin to rev-vdW-DF2, so their agreement shows little. RPBE has no dispersion, so it binds large fragments too weakly, to the slab and to each other. A star marks what is adsorbed. Energies are electronic, with no zero-point energy unless they say so. PET-MAD ran with D3 dispersion. A covered cell keeps its whole layer, and no barrier to getting through that is counted. Against 15 barriers of small molecules on Ru, Rh, Ir and NiAl, derived from measurements (three are those of functionals that match molecular beams, one of them RPBE), the mean absolute error was 0.41 eV (46% of the mean size) in rev-vdW-DF2, 0.50 (55%) in r²SCAN+rVV10, 0.35 (39%) in optB88-vdW and 0.16 (18%) in RPBE. On average rev-vdW-DF2 put the 7 from the gas 0.56 eV (77%) too low, the 5 splittings on the surface 0.29 eV (31%) too low and the 3 recombinations 0.28 eV (22%) too high. In rev-vdW-DF2, 29 differences between them of over 0.2 eV (0.87 on average) were 58% off, and 86% had the right sign. So rev-vdW-DF2 missed our pass mark (0.2 eV and 25%, with differences under 50% off and 85% right in sign). RPBE met it. Trends between faces are barely tested. No measured case had a halogen, a precursor or a large ligand, or was on Mo or a silicide. That check is of clean faces. Among spectators only two values were checked, water's binding among O on Ru and CO's barrier to burning among O on Rh (with 0.44 of a layer, against the measured 0.5), and the mean absolute error was 0.18 eV (20% of the mean size) in rev-vdW-DF2, 0.33 (37%) in r²SCAN+rVV10, 0.18 (21%) in optB88-vdW and 0.27 (30%) in RPBE. These are too few for a pass."], "members": [{"member": "none", "rev-vdW-DF2": -1.89, "r²SCAN+rVV10": -2.22, "optB88-vdW": -1.62, "RPBE": -1.0}, {"member": "CH3C*, 4 in the cell, or 4.0 a nm²", "note": "Its own record lists doubts.", "rev-vdW-DF2": -1.72, "r²SCAN+rVV10": -2.03, "optB88-vdW": -1.49, "RPBE": -0.74}], "agreement": {"margin": 0.05, "all methods but RPBE": {"on_each_member's_sign": {"agree": 2, "disagree": 0}, "on_each_pair's_order": {"agree": 1, "disagree": 0}}, "all methods": {"on_each_member's_sign": {"agree": 2, "disagree": 0}, "on_each_pair's_order": {"agree": 1, "disagree": 0}}, "r²SCAN+rVV10 against rev-vdW-DF2": {"on_each_member's_sign": {"agree": 2, "disagree": 0}, "on_each_pair's_order": {"agree": 1, "disagree": 0}, "mean_difference": -0.32, "mean_absolute_difference_as_percent_of_the_mean_size": 17.7, "mean_absolute_difference_in_changes_between_members_as_percent_of_their_mean_size": 11.8}, "optB88-vdW against rev-vdW-DF2": {"on_each_member's_sign": {"agree": 2, "disagree": 0}, "on_each_pair's_order": {"agree": 1, "disagree": 0}, "mean_difference": 0.25, "mean_absolute_difference_as_percent_of_the_mean_size": 13.9, "mean_absolute_difference_in_changes_between_members_as_percent_of_their_mean_size": 23.5}, "RPBE against rev-vdW-DF2": {"on_each_member's_sign": {"agree": 2, "disagree": 0}, "on_each_pair's_order": {"agree": 1, "disagree": 0}, "mean_difference": 0.935, "mean_absolute_difference_as_percent_of_the_mean_size": 51.8, "mean_absolute_difference_in_changes_between_members_as_percent_of_their_mean_size": 52.9}}}]}